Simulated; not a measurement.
{"formula": "Ba3Sr3AuIn2", "space_group": "P-62m", "property": "relaxed structure and formation energy", "method": {"name": "r²SCAN", "program": "dft", "known_error": "On alloys and other crystals with few anions or none in our tests, it missed measured formation enthalpies by 0.05 eV per atom and volumes by 1.5% on average. Its competing phases and elements may have used any of our builds. Put on one zero, their energies agreed within 0.13 meV per atom in nine of ten, but about one magnetic run in fifty ended in another state."}, "notes": ["A learned potential took the relaxation's first steps, and DFT finished it. No distortion of lower symmetry was looked for, except any that an order of spins or orbitals brings, so the crystal may be unstable against one.", "The values with spin–orbit coupling rest on a further run, with no atom moved and the spins started along c. All the others leave it out.", "The hull is built from a list of measured and predicted phases of these elements, in the same method. Most of those were relaxed by a learned potential and then loosely by DFT, which in a few left the potential's cell as it was.", "In our tests the cohesive energies of 22 transition metals missed by 0.4 eV per atom on average, and a compound carries its elements' errors in proportion.", "The states at the Fermi level are averaged over about 0.1 eV.", "The formation energy is relative to bcc Ba, fcc Sr (ferromagnetic in r²SCAN, unlike the real metal; the moments lower that metal by about 8 meV per Sr atom), fcc Au and tetragonal In.", "Our list of phases has no other structure of this formula, so none was compared.", "r²SCAN can give a metal moments that are too large, or that the real one lacks, and can choose the wrong order."], "caution": "Some of these results are doubtful; see the notes after them.", "values": {"formation_energy_eV_per_atom": -0.432, "energy_above_hull_meV_per_atom": 67, "cohesive_energy_eV_per_atom": 2.62, "band_gap_eV": 0.0, "states_at_fermi_level_per_eV_per_atom": 0.52, "unenhanced_sommerfeld_coefficient_mJ_per_K2_per_mol_of_atoms": 1.22, "density_g_per_cm3": 4.84, "volume_Å3_per_atom": 42.0, "magnetic_order": "ferromagnetic", "kind_of_order_is_decided_in_this_method": false, "net_moment_μB_per_formula_unit": 1.89, "formation_energy_with_spin_orbit_eV_per_atom": -0.438, "band_gap_with_spin_orbit_eV": 0.0, "states_at_fermi_level_with_spin_orbit_per_eV_per_atom": 0.62, "dimensions_of_bonding": 3, "is_polar": false, "nearest_neighbours_Å": {"Sr–Au": 3.28, "Ba–In": 3.73}, "neighbours": {"Ba": "4 In at 3.73 Å, 1 Au at 4.02 Å and 6 Sr (2 at 4.08 and 4 at 4.20 Å)", "Sr": "2 Au at 3.28 Å (90° apart), 2 In at 3.77 Å, 2 Sr at 4.01 Å and 6 Ba (2 at 4.08 and 4 at 4.20 Å)", "Au": "6 Sr at 3.28 Å and 3 Ba at 4.02 Å", "In": "6 Ba at 3.73 Å and 3 Sr at 3.77 Å"}, "lowest_mixture_of_other_formulas": [{"formula": "Sr5Au2In", "space_group": "I4/mcm", "share_of_atoms": 0.444, "formation_energy_eV_per_atom": -0.613, "structure_is_from": "Alexandria"}, {"formula": "Ba28In11", "space_group": "Imm2", "share_of_atoms": 0.432, "formation_energy_eV_per_atom": -0.395, "structure_is_by_analogy": true}, {"formula": "Sr28In11", "space_group": "Imm2", "share_of_atoms": 0.077, "formation_energy_eV_per_atom": -0.388, "structure_is_from": "the Materials Project"}, {"formula": "BaIn", "space_group": "Cmcm", "share_of_atoms": 0.046, "formation_energy_eV_per_atom": -0.579, "structure_is_from": "the Materials Project"}], "energy_above_that_mixture_meV_per_atom": 67}, "structure": {"cell": {"a": 9.693, "c": 4.645}, "sites": [["Ba", "3f", 0.4152, 0, 0], ["Sr", "3g", 0.7611, 0, 0.5], ["Au", "1a", 0, 0, 0], ["In", "2d", "1/3", "2/3", 0.5]], "relaxed_in": "r²SCAN", "before_relaxation": {"source": "a calculated one from the Alexandria database", "space_group": "P-62m", "cell": {"a": 9.756, "c": 4.596}, "sites": [["Ba", "3f", 0.4127, 0, 0], ["Sr", "3g", 0.7589, 0, 0.5], ["Au", "1a", 0, 0, 0], ["In", "2d", "1/3", "2/3", 0.5]]}}, "notes_on_the_results": {"notes": ["A rougher run with slight opposed spins ended close enough in energy to parallel spins that those may not be the lowest, so the kind of order isn't decided.", "In its magnetic order, a distortion shifts atoms by up to 0.01 Å, which is averaged out in the structure that is given."]}, "run_times": {"relaxation_and_ground_state": ["The learned potential PET-MAD, first guess at the structure, which DFT may not use (9 atoms): 12 s on 4 vCPUs (Intel Xeon).", "r²SCAN single point, 4 runs (9 atoms): from 12 s (128 k-points, light settings) to 45 s (128 k-points, spin-polarised, light settings) on 4 vCPUs, summing to 2.0 min.", "r²SCAN single point, 6 runs (18 atoms, spin-polarised, light settings): from 19 s (4×4×4 k-mesh) to 50 s (64 k-points) on 16 vCPUs (AMD EPYC), summing to 3.6 min.", "r²SCAN relaxation, 5 runs (spin-polarised): from 33 s (9 atoms, 275 k-points, 4 steps) to 5.3 min (18 atoms, 135 k-points, 5 steps) on 16 vCPUs (AMD EPYC), summing to 8.9 min.", "r²SCAN single point with band energies (18 atoms, 150 k-points, bands at 56 k-points, spin-polarised): 2.0 min on 16 vCPUs (AMD EPYC).", "r²SCAN single point with density of states (18 atoms, 36 k-points, 288-point k-mesh for the density of states, spin-polarised): 70 s on 16 vCPUs (AMD EPYC).", "r²SCAN+SOC single point with density of states (18 atoms, 36 k-points, 288-point k-mesh for the density of states): 3.1 min on 16 vCPUs (AMD EPYC).", "Together these used 5.2 vCPU-hours."]}}